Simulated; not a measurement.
{"material": "LaSi on ZnS(110)", "family": "semiconductors under one contact", "design": {"semiconductor": "ZnS", "face": "(110)", "contact": "LaSi"}, "name": "LaSi on ZnS(110)", "semiconductor": "ZnS", "semiconductor_face": "(110)", "contact": "LaSi", "contact_structure": "FeB type", "contact_space_group": "Pnma", "spin": "none, so any magnetic order is left out", "terminating_element": null, "segregated_element": null, "method": "Periodic cells of alternating semiconductor and contact, each with two interfaces and its own orientation of the contact, which takes the strain. The learned potential PET-MAD chose each cell's endings and arrangement. Our DFT code then relaxed all but the semiconductor's middle in r²SCAN (PAW, 480 eV). A barrier joins r²SCAN's Fermi level to the bulk's HSE06 band edges through the electrostatic potential in that middle, with spin–orbit coupling in the valence edge. It and the interface energy are means of the cell's two interfaces. The interface energy is against the bulk semiconductor and the strained contact, whose strain energy is the learned potential's, at the chemical potentials given, which are in the middle of any range that is left free, and against the pure element for any added atoms. That with no reservoir has each cell at the potentials that favour it least, of those that the two crystals allow. A relaxation has settled once its forces are under 0.12 eV/Å and the next step promises under 0.03 eV, or once they are under 0.35 eV/Å and two steps have gained under 0.03 eV.", "check_against_measurements": {"summary": "The calculated electron barriers were compared with 84 published values, for cleanly laid metals and a few silicides on 16 semiconductors, and their difference between two semiconductors under one contact was 0.42 eV off (root mean square), or 0.38 eV without two partly finished cases. Diamond, SiC, GaN and ZnO were then set aside, as their barriers had been 0.6 to 1.2 eV off in separate checks of changing the contact, and on the other eleven it was 0.30 eV off, against 0.58 eV for predicting none, with barriers that were 0.16 eV too low on average, and nearly 0.4 eV on ZnS, ZnTe and CdTe. The difference between two contacts on one III–V crystal was worse than predicting none, and so was that between two nitrides or other such compounds on Si or Ge. On Ge, counting a later comparison, six of the seven contacts that were calculated under 0.35 eV measure 0.49 to 0.60. The ordered alloys, InAs, GaSb, AlSb, AlP, BP, BAs, BeTe, CdSe, the polar faces of CdS, compound contacts on any of these but Si and Ge, hole barriers, interface energies and the effect of changing the face are unchecked.", "properties": {"electron barrier": {"bar": "missed, with an error in a change of 0.42 eV, against a bar of 0.40 and 1.50 for predicting no change, once two partly finished cases are counted", "least_change_taken_as_resolved": "0.45 eV"}}, "failed": {"a barrier's change between two contacts on one III–V crystal": "an error in a change of 0.22 eV, against a bar of 0.40 and 0.17 for predicting no change", "a barrier's change between two nitrides or other such compounds on Si or Ge": "an error in a change of 0.36 eV, against a bar of 0.40 and 0.26 for predicting no change"}}, "notes": ["every interface is clean and at 0 K; the search lets the outer 3 to 4 Å of each crystal mix, which for a reactive metal can take up most or all of the contact, as that may be only 11 Å thick", "the search is short and can miss the lowest arrangement, and the barriers have no image lowering or band bending", "the k-mesh is shifted to leave out the zone's centre, so states at a band's very edge aren't sampled; a negative barrier means that the Fermi level lies in the band, and its size is rough", "VASP supplied the band edges' small steps from the k-mesh to the true extrema, and the spin–orbit shift"], "caution": "Some of these results are doubtful; see the notes after them.", "electron_barrier_eV": 0.86, "hole_barrier_eV": 2.5, "hse06_band_gap_eV": 3.36, "interface_energy_J_per_m2": -0.89, "interface_energy_with_no_reservoir_J_per_m2": -0.14, "values_are": "means over the cells", "cells_without_a_result": 0, "barrier_standard_error_eV": 0.13, "barrier_standard_error_is": "from these cells' scatter", "chemical_potentials_against_the_elements_eV": {"Zn": -0.98, "S": -0.98, "La": -0.8, "Si": -0.8}, "cells": [{"contact_face": "(101)", "contact_strains_percent": [3.2, -5.0], "area_angstrom2": 82.1, "formula": "La28S55Si24Zn49", "electron_barrier_eV": 0.98, "hole_barrier_eV": 2.38, "interface_energy_J_per_m2": -1.11, "rough_electron_barriers_at_the_semiconductors_upper_and_lower_faces_from_the_field_in_its_middle_eV": [0.93, 1.03], "k_mesh": [4, 4, 1], "largest_force_eV_per_angstrom": 0.041, "relaxation_settled": true, "thickest_mixed_layer_angstrom": 1.1, "contact_atoms": 52, "contact_atoms_over_3.6_angstrom_from_the_semiconductors": 37, "structure_from_the_learned_potential": {"lattice_angstrom": [[7.62, 0.0, 0.0], [0.0, 10.776, 0.0], [-1.904, 4.564, 41.618]], "species": ["Si", "Si", "Si", "Si", "Si", "Si", "La", "La", "Zn", "La", "La", "La", "La", "S", "S", "S", "Zn", "S", "S", "S", "Zn", "Zn", "Zn", "S", "S", "Zn", "S", "S", "S", "Zn", "Zn", "Zn", "Zn", "Zn", "Zn", "Zn", "S", "S", "S", "S", "S", "S", "S", "S", "Zn", "Zn", "Zn", "Zn", "S", "S", "S", "S", "Zn", "Zn", "Zn", "Zn", "S", "S", "S", "S", "Zn", "Zn", "Zn", "Zn", "S", "S", "S", "S", "Zn", "Zn", "Zn", "Zn", "S", "S", "S", "S", "Zn", "Zn", "Zn", "Zn", "S", "S", "S", "S", "Zn", "Zn", "Zn", "Zn", "S", "S", "S", "S", "Zn", "Zn", "Zn", "Zn", "S", "S", "S", "S", "Zn", "Zn", "Zn", "Zn", "Zn", "Zn", "S", "S", "Zn", "Zn", "S", "S", "S", "S", "S", "S", "La", "La", "La", "La", "La", "La", "Si", "Si", "Si", "Si", "Si", "Si", "Si", "Si", "La", "La", "La", "La", "La", "La", "La", "La", "Si", "Si", "Si", "Si", "Si", "Si", "Si", "Si", "La", "La", "La", "La", "La", "La", "La", "La", "Si", "Si"], "cartesian_positions_angstrom": [[5.656, 9.452, -17.048], [1.987, 9.422, -17.07], [7.68, 10.568, -16.208], [3.797, 10.717, -16.126], [5.662, 4.915, -16.262], [1.857, 4.884, -16.23], [7.624, 7.434, -15.868], [3.802, 7.219, -15.59], [0.806, 1.898, -14.661], [3.664, 3.152, -14.408], [5.753, 10.158, -13.807], [1.958, 10.087, -13.737], [7.487, 4.754, -13.802], [6.187, 2.14, -13.631], [5.821, 7.214, -13.518], [1.801, 7.161, -13.494], [1.845, 2.495, -11.786], [3.779, 4.042, -11.63], [3.841, 9.484, -11.505], [7.639, 9.55, -11.474], [1.885, 8.037, -11.336], [5.777, 8.054, -11.338], [5.72, 2.822, -11.302], [0.068, 4.023, -11.15], [1.918, 1.376, -9.63], [3.798, 5.313, -9.641], [5.695, 6.712, -9.511], [5.7, 1.333, -9.545], [1.943, 6.737, -9.486], [3.783, 10.792, -9.539], [0.027, 10.828, -9.508], [0.023, 5.442, -9.355], [1.912, 2.683, -7.671], [5.708, 2.69, -7.621], [5.703, 8.098, -7.608], [1.923, 8.113, -7.583], [3.809, 4.045, -7.68], [7.621, 9.438, -7.642], [3.814, 9.457, -7.636], [7.622, 4.025, -7.547], [5.708, 6.737, -5.724], [5.715, 1.348, -5.724], [1.913, 6.735, -5.717], [1.907, 1.357, -5.746], [0.004, 0.002, -5.708], [0.0, 5.402, -5.673], [3.808, 0.009, -5.7], [3.811, 5.372, -5.728], [0.0, 9.429, -3.81], [0.0, 4.041, -3.81], [3.81, 9.429, -3.81], [3.81, 4.041, -3.81], [1.905, 2.694, -3.81], [1.905, 8.082, -3.81], [5.715, 2.694, -3.81], [5.715, 8.082, -3.81], [1.905, 1.347, -1.905], [1.905, 6.735, -1.905], [5.715, 1.347, -1.905], [5.715, 6.735, -1.905], [3.81, 5.388, -1.905], [3.81, 0.0, -1.905], [7.62, 5.388, -1.905], [7.62, 0.0, -1.905], [3.81, 4.041, 0.0], [3.81, 9.429, 0.0], [0.0, 4.041, 0.0], [0.0, 9.429, 0.0], [5.715, 8.082, 0.0], [5.715, 2.694, 0.0], [1.905, 8.082, 0.0], [1.905, 2.694, 0.0], [5.715, 6.735, 1.905], [5.715, 1.347, 1.905], [1.905, 6.735, 1.905], [1.905, 1.347, 1.905], [0.0, 0.0, 1.905], [0.0, 5.388, 1.905], [3.81, 0.0, 1.905], [3.81, 5.388, 1.905], [0.0, 9.429, 3.81], [0.0, 4.041, 3.81], [3.81, 9.429, 3.81], [3.81, 4.041, 3.81], [1.905, 2.694, 3.81], [1.905, 8.082, 3.81], [5.715, 2.694, 3.81], [5.715, 8.082, 3.81], [1.905, 1.373, 5.751], [1.905, 6.706, 5.698], [5.715, 1.373, 5.751], [5.715, 6.706, 5.698], [3.81, 5.345, 5.734], [3.81, 0.046, 5.673], [0.0, 5.345, 5.734], [0.0, 0.046, 5.672], [3.81, 3.957, 7.665], [0.001, 3.957, 7.665], [3.81, 9.486, 7.582], [7.62, 9.486, 7.582], [5.715, 8.143, 7.513], [1.905, 8.143, 7.513], [5.715, 2.625, 7.722], [1.906, 2.625, 7.722], [0.005, 5.497, 9.388], [3.815, 5.498, 9.388], [5.719, 6.805, 9.355], [1.909, 6.805, 9.355], [3.811, 10.568, 9.593], [7.621, 10.568, 9.593], [5.713, 1.341, 9.773], [1.904, 1.34, 9.773], [7.62, 9.334, 11.552], [3.81, 9.333, 11.552], [0.005, 4.918, 11.695], [3.815, 4.918, 11.695], [3.794, 2.226, 11.965], [7.604, 2.225, 11.966], [5.716, 7.106, 12.234], [1.906, 7.106, 12.234], [7.612, 9.983, 14.254], [3.802, 9.983, 14.254], [1.896, 1.686, 14.319], [5.705, 1.685, 14.319], [7.615, 6.844, 14.789], [3.805, 6.844, 14.789], [1.899, 8.034, 15.592], [5.709, 8.034, 15.592], [3.802, 2.155, 15.711], [7.611, 2.156, 15.71], [5.709, 4.622, 15.784], [1.899, 4.621, 15.785], [5.708, 10.923, 17.234], [1.897, 10.924, 17.232], [3.807, 7.463, 17.907], [7.618, 7.462, 17.906], [3.806, 2.955, 18.92], [7.612, 2.955, 18.917], [5.706, 5.391, 19.236], [1.905, 5.392, 19.244], [3.801, 10.367, 19.592], [7.611, 10.363, 19.594], [5.707, 0.918, 20.348], [1.893, 0.921, 20.338], [3.814, 5.787, 20.737], [7.612, 5.776, 20.712], [5.703, 8.282, 20.956], [1.905, 8.271, 20.961], [5.714, 3.765, 22.172], [1.918, 3.789, 22.141], [3.77, 0.413, 22.707], [7.62, 0.401, 22.715], [3.876, 6.554, 24.178], [7.582, 6.541, 24.015], [5.676, 9.09, 23.978], [1.866, 8.993, 24.022]]}, "structure_relaxed_in_r2scan": {"lattice_angstrom": [[7.62, 0.0, 0.0], [0.0, 10.776, 0.0], [-1.894, 4.501, 41.703]], "species": ["Si", "Si", "Si", "Si", "Si", "Si", "La", "La", "Zn", "La", "La", "La", "La", "S", "S", "S", "Zn", "S", "S", "S", "Zn", "Zn", "Zn", "S", "S", "Zn", "S", "S", "S", "Zn", "Zn", "Zn", "Zn", "Zn", "Zn", "Zn", "S", "S", "S", "S", "S", "S", "S", "S", "Zn", "Zn", "Zn", "Zn", "S", "S", "S", "S", "Zn", "Zn", "Zn", "Zn", "S", "S", "S", "S", "Zn", "Zn", "Zn", "Zn", "S", "S", "S", "S", "Zn", "Zn", "Zn", "Zn", "S", "S", "S", "S", "Zn", "Zn", "Zn", "Zn", "S", "S", "S", "S", "Zn", "Zn", "Zn", "Zn", "S", "S", "S", "S", "Zn", "Zn", "Zn", "Zn", "S", "S", "S", "S", "Zn", "Zn", "Zn", "Zn", "Zn", "Zn", "S", "S", "Zn", "Zn", "S", "S", "S", "S", "S", "S", "La", "La", "La", "La", "La", "La", "Si", "Si", "Si", "Si", "Si", "Si", "Si", "Si", "La", "La", "La", "La", "La", "La", "La", "La", "Si", "Si", "Si", "Si", "Si", "Si", "Si", "Si", "La", "La", "La", "La", "La", "La", "La", "La", "Si", "Si"], "cartesian_positions_angstrom": [[5.652, 9.404, -17.078], [1.968, 9.405, -17.08], [7.639, 10.554, -16.244], [3.803, 10.685, -16.141], [5.657, 4.888, -16.272], [1.87, 4.906, -16.272], [7.608, 7.408, -15.846], [3.787, 7.197, -15.524], [0.62, 1.869, -14.83], [3.616, 3.068, -14.415], [5.745, 10.143, -13.822], [1.952, 10.141, -13.749], [7.545, 4.763, -13.752], [6.166, 2.164, -13.641], [5.828, 7.205, -13.489], [1.759, 7.23, -13.484], [1.905, 2.329, -11.816], [3.801, 4.08, -11.65], [3.831, 9.457, -11.451], [7.625, 9.546, -11.431], [1.875, 8.063, -11.309], [5.767, 8.059, -11.317], [5.725, 2.84, -11.324], [0.129, 3.948, -11.143], [1.93, 1.362, -9.581], [3.794, 5.3, -9.663], [5.705, 6.694, -9.502], [5.698, 1.35, -9.543], [1.937, 6.727, -9.481], [3.793, 10.785, -9.529], [0.024, 10.839, -9.502], [0.026, 5.413, -9.395], [1.916, 2.685, -7.667], [5.705, 2.694, -7.628], [5.711, 8.088, -7.611], [1.922, 8.112, -7.59], [3.81, 4.049, -7.67], [7.62, 9.434, -7.627], [3.823, 9.442, -7.617], [7.622, 4.023, -7.547], [5.711, 6.734, -5.714], [5.715, 1.349, -5.718], [1.911, 6.736, -5.711], [1.909, 1.354, -5.728], [0.005, 0.005, -5.716], [0.001, 5.401, -5.687], [3.809, 0.01, -5.709], [3.81, 5.375, -5.739], [0.0, 9.429, -3.81], [0.0, 4.041, -3.81], [3.81, 9.429, -3.81], [3.81, 4.041, -3.81], [1.905, 2.694, -3.81], [1.905, 8.082, -3.81], [5.715, 2.694, -3.81], [5.715, 8.082, -3.81], [1.905, 1.347, -1.905], [1.905, 6.735, -1.905], [5.715, 1.347, -1.905], [5.715, 6.735, -1.905], [3.81, 5.388, -1.905], [3.81, 0.0, -1.905], [7.62, 5.388, -1.905], [7.62, 0.0, -1.905], [3.81, 4.041, 0.0], [3.81, 9.429, 0.0], [0.0, 4.041, 0.0], [0.0, 9.429, 0.0], [5.715, 8.082, 0.0], [5.715, 2.694, 0.0], [1.905, 8.082, 0.0], [1.905, 2.694, 0.0], [5.715, 6.735, 1.905], [5.715, 1.347, 1.905], [1.905, 6.735, 1.905], [1.905, 1.347, 1.905], [0.0, 0.0, 1.905], [0.0, 5.388, 1.905], [3.81, 0.0, 1.905], [3.81, 5.388, 1.905], [0.0, 9.429, 3.81], [0.0, 4.041, 3.81], [3.81, 9.429, 3.81], [3.81, 4.041, 3.81], [1.905, 2.694, 3.81], [1.905, 8.082, 3.81], [5.715, 2.694, 3.81], [5.715, 8.082, 3.81], [1.904, 1.378, 5.74], [1.904, 6.712, 5.687], [5.713, 1.378, 5.74], [5.714, 6.712, 5.687], [3.808, 5.353, 5.741], [3.808, 0.056, 5.673], [-0.001, 5.352, 5.741], [-0.002, 0.056, 5.673], [3.807, 3.963, 7.652], [-0.003, 3.963, 7.652], [3.807, 9.502, 7.576], [7.617, 9.502, 7.576], [5.712, 8.163, 7.508], [1.902, 8.164, 7.508], [5.712, 2.626, 7.731], [1.902, 2.626, 7.731], [-0.003, 5.514, 9.37], [3.806, 5.515, 9.369], [5.712, 6.815, 9.323], [1.901, 6.816, 9.324], [3.805, 10.597, 9.596], [7.615, 10.597, 9.595], [5.71, 1.346, 9.751], [1.9, 1.346, 9.751], [7.613, 9.327, 11.516], [3.805, 9.324, 11.514], [-0.005, 4.97, 11.644], [3.805, 4.973, 11.644], [3.802, 2.312, 12.024], [7.612, 2.308, 12.024], [5.709, 7.12, 12.208], [1.899, 7.12, 12.21], [7.611, 10.006, 14.215], [3.802, 10.006, 14.213], [1.895, 1.724, 14.348], [5.705, 1.726, 14.347], [7.609, 6.868, 14.765], [3.803, 6.868, 14.764], [1.897, 8.064, 15.61], [5.706, 8.071, 15.619], [3.799, 2.157, 15.758], [7.61, 2.158, 15.756], [5.703, 4.659, 15.878], [1.895, 4.658, 15.878], [5.706, 10.865, 17.24], [1.893, 10.858, 17.239], [3.798, 7.493, 17.951], [7.617, 7.485, 17.948], [3.807, 2.904, 18.896], [7.61, 2.902, 18.899], [5.706, 5.358, 19.223], [1.904, 5.357, 19.218], [3.804, 10.324, 19.649], [7.602, 10.319, 19.65], [5.702, 0.903, 20.392], [1.894, 0.891, 20.371], [3.811, 5.72, 20.754], [7.608, 5.714, 20.738], [5.698, 8.23, 21.017], [1.896, 8.228, 21.006], [5.72, 3.697, 22.199], [1.913, 3.723, 22.166], [3.758, 0.369, 22.792], [7.635, 0.378, 22.791], [3.856, 6.453, 24.134], [7.585, 6.465, 24.044], [5.685, 8.997, 24.031], [1.874, 8.931, 24.047]]}}, {"contact_face": "(001)", "contact_strains_percent": [5.5, -4.9], "area_angstrom2": 102.6, "formula": "La31S64Si30Zn57", "electron_barrier_eV": 0.73, "hole_barrier_eV": 2.63, "interface_energy_J_per_m2": -0.66, "depth_of_the_deepest_atom_whose_bonding_differs_from_the_bulks_angstrom": 4.3, "k_mesh": [4, 2, 1], "largest_force_eV_per_angstrom": 0.053, "relaxation_settled": true, "thickest_mixed_layer_angstrom": 3.4, "contact_atoms": 61, "contact_atoms_over_3.6_angstrom_from_the_semiconductors": 33, "structure_from_the_learned_potential": {"lattice_angstrom": [[-7.62, 5.388, 0.0], [-3.81, -10.776, 0.0], [-0.584, 0.385, 39.47]], "species": ["La", "Si", "La", "Si", "Si", "La", "Si", "Si", "Si", "Si", "La", "La", "Si", "Zn", "Si", "S", "Zn", "La", "La", "La", "Zn", "S", "S", "S", "La", "S", "La", "S", "S", "S", "S", "Zn", "Zn", "Zn", "Zn", "S", "Zn", "Zn", "Zn", "S", "S", "S", "S", "Zn", "S", "S", "S", "S", "S", "Zn", "Zn", "Zn", "Zn", "Zn", "S", "S", "S", "S", "S", "Zn", "Zn", "Zn", "Zn", "Zn", "S", "S", "S", "S", "S", "Zn", "Zn", "Zn", "Zn", "Zn", "S", "S", "S", "S", "S", "Zn", "Zn", "Zn", "Zn", "Zn", "S", "S", "S", "S", "S", "Zn", "Zn", "Zn", "Zn", "Zn", "S", "S", "S", "S", "S", "Zn", "Zn", "Zn", "Zn", "Zn", "S", "S", "S", "S", "S", "Zn", "Zn", "Zn", "Zn", "Zn", "S", "S", "S", "S", "Zn", "S", "Zn", "Zn", "Zn", "Zn", "Zn", "Zn", "Zn", "S", "Zn", "S", "Zn", "S", "S", "S", "S", "S", "S", "La", "La", "La", "S", "La", "La", "S", "Si", "Zn", "La", "Si", "Si", "Si", "Si", "Si", "La", "Si", "Si", "La", "Si", "La", "La", "La", "Si", "Si", "Si", "La", "Si", "Si", "Si", "La", "La", "La", "La", "La", "La", "Si", "Si", "Si", "Si", "Si", "Si", "La", "La", "La"], "cartesian_positions_angstrom": [[-7.897, 1.511, -15.963], [-7.204, 4.406, -15.794], [-8.01, -7.144, -15.866], [-6.853, -4.321, -15.839], [-3.294, -2.636, -15.84], [-4.142, -5.713, -15.818], [-5.454, -8.599, -15.557], [-3.431, -8.295, -14.471], [-1.564, -1.619, -14.523], [-5.312, -3.049, -14.541], [-8.335, -1.929, -14.527], [-4.234, 0.209, -14.308], [-9.877, -4.94, -14.207], [-0.987, 0.524, -13.643], [-7.262, 0.601, -13.226], [-3.972, 2.934, -13.017], [-6.023, -1.559, -12.7], [-2.886, -3.515, -12.494], [-6.943, -5.08, -12.423], [-6.614, 3.35, -12.245], [-2.486, 1.451, -11.937], [-4.178, -6.017, -11.799], [-8.047, -2.548, -11.688], [-4.054, -1.047, -11.546], [-3.185, -8.721, -11.429], [-9.183, -5.494, -10.55], [-7.456, -0.176, -10.238], [-5.599, -9.336, -9.721], [-2.006, -3.843, -9.715], [-5.557, 1.733, -9.71], [-5.848, -3.975, -9.532], [-3.908, -5.222, -9.562], [-3.801, 0.19, -9.512], [-7.533, -5.385, -9.052], [-5.695, -8.152, -7.687], [-3.818, -6.711, -7.735], [-5.686, -2.664, -7.6], [-1.849, -2.572, -7.68], [-5.853, 2.746, -7.625], [-3.827, -1.267, -7.692], [-7.616, -1.324, -7.578], [-7.632, 4.142, -7.765], [-7.605, -6.847, -7.409], [-9.538, -2.397, -7.15], [-5.684, -4.026, -5.726], [-5.716, 1.362, -5.733], [-1.918, -4.001, -5.781], [-5.693, -9.434, -5.743], [-9.551, -4.097, -5.7], [-3.813, 0.012, -5.719], [-7.572, -5.355, -5.638], [-0.06, -0.12, -5.794], [-3.79, -5.371, -5.71], [-7.62, 0.069, -5.659], [-3.81, -1.347, -3.81], [-7.62, -6.735, -3.81], [-7.62, 4.041, -3.81], [-3.81, -6.735, -3.81], [-7.62, -1.347, -3.81], [-5.715, -8.082, -3.81], [-5.715, -2.694, -3.81], [-9.525, -2.694, -3.81], [-1.905, -2.694, -3.81], [-5.715, 2.694, -3.81], [-5.715, -9.429, -1.905], [-5.715, -4.041, -1.905], [-9.525, -4.041, -1.905], [-1.905, -4.041, -1.905], [-5.715, 1.347, -1.905], [-3.81, -5.388, -1.905], [-3.81, 0.0, -1.905], [-7.62, 0.0, -1.905], [-3.81, -10.776, -1.905], [-7.62, -5.388, -1.905], [-3.81, -6.735, 0.0], [-3.81, -1.347, 0.0], [-7.62, -1.347, 0.0], [-7.62, 4.041, 0.0], [-7.62, -6.735, 0.0], [-1.905, -2.694, 0.0], [-5.715, -8.082, 0.0], [-5.715, 2.694, 0.0], [-9.525, -2.694, 0.0], [-5.715, -2.694, 0.0], [-1.905, -4.041, 1.905], [-5.715, -9.429, 1.905], [-5.715, 1.347, 1.905], [-9.525, -4.041, 1.905], [-5.715, -4.041, 1.905], [-3.81, -10.776, 1.905], [-3.81, -5.388, 1.905], [-7.62, -5.388, 1.905], [-7.62, 0.0, 1.905], [-3.81, 0.0, 1.905], [-7.62, 4.041, 3.81], [-3.81, -6.735, 3.81], [-7.62, -6.735, 3.81], [-7.62, -1.347, 3.81], [-3.81, -1.347, 3.81], [-9.525, -2.694, 3.81], [-1.905, -2.694, 3.81], [-5.715, -2.694, 3.81], [-5.715, 2.694, 3.81], [-5.715, -8.082, 3.81], [-9.534, -4.046, 5.75], [-1.897, -3.991, 5.768], [-5.712, -4.019, 5.738], [-5.719, 1.35, 5.748], [-5.712, -9.445, 5.715], [-7.632, 0.025, 5.667], [0.004, -0.02, 5.704], [-3.815, -0.007, 5.72], [-7.62, -5.373, 5.682], [-3.794, -5.354, 5.672], [-7.669, -1.378, 7.562], [-3.779, -6.758, 7.536], [-7.636, -6.732, 7.567], [-7.578, 4.036, 7.677], [-5.724, -8.037, 7.569], [-3.817, -1.32, 7.684], [-5.68, 2.65, 7.696], [-1.928, -2.655, 7.702], [-5.716, -2.678, 7.656], [-9.522, -2.754, 7.696], [-7.802, 0.268, 9.077], [-11.295, -4.989, 9.12], [-3.869, -5.323, 9.282], [-5.631, -9.32, 9.5], [-3.728, 0.091, 9.522], [-5.827, 1.206, 9.588], [-7.639, -5.421, 9.475], [-5.77, -3.996, 9.558], [-1.995, -3.91, 9.699], [-9.42, -3.909, 9.776], [-8.015, -7.211, 10.995], [-4.022, -6.281, 11.398], [-3.36, -0.532, 11.822], [-4.329, -3.428, 12.082], [-5.818, -8.264, 12.317], [-5.737, 0.986, 12.564], [-6.604, -1.79, 12.673], [-9.395, -1.767, 12.683], [-8.73, -5.694, 13.083], [-3.526, -9.637, 13.217], [-1.495, -4.372, 14.018], [-3.731, -5.234, 14.595], [-1.055, -1.541, 13.167], [-6.342, 3.112, 14.821], [-6.045, -5.895, 14.567], [-4.013, 2.553, 14.69], [-7.631, -4.47, 15.559], [-3.197, -2.786, 15.093], [-6.422, -1.745, 15.664], [-9.381, -0.686, 15.775], [-5.606, 1.154, 15.915], [-10.496, -3.527, 15.966], [-5.88, -7.744, 16.047], [-4.832, -5.1, 17.365], [-8.603, -6.876, 17.375], [-8.433, 2.082, 17.003], [-7.76, -3.905, 17.806], [-0.154, -0.372, 17.805], [-3.831, -2.236, 17.573], [-2.775, 0.131, 15.942], [-6.064, -2.551, 18.895], [-9.974, -4.358, 19.03], [-2.27, -0.823, 18.938], [-9.077, -1.373, 18.888], [-5.302, -8.59, 18.94], [-5.232, 0.376, 18.913], [-7.177, -4.938, 20.585], [-7.201, 3.926, 20.577], [-3.299, -3.265, 20.486], [-4.157, -6.175, 20.583], [-4.245, 2.822, 20.566], [-7.927, 0.934, 20.572], [-1.973, -5.845, 21.853], [-5.915, -7.512, 21.679], [-5.742, 1.414, 21.938], [-6.535, -1.567, 21.945], [-10.631, -3.387, 22.177], [-2.797, 0.21, 22.043]]}, "structure_relaxed_in_r2scan": {"lattice_angstrom": [[-7.62, 5.388, 0.0], [-3.81, -10.776, 0.0], [-0.574, 0.354, 39.567]], "species": ["La", "Si", "La", "Si", "Si", "La", "Si", "Si", "Si", "Si", "La", "La", "Si", "Zn", "Si", "S", "Zn", "La", "La", "La", "Zn", "S", "S", "S", "La", "S", "La", "S", "S", "S", "S", "Zn", "Zn", "Zn", "Zn", "S", "Zn", "Zn", "Zn", "S", "S", "S", "S", "Zn", "S", "S", "S", "S", "S", "Zn", "Zn", "Zn", "Zn", "Zn", "S", "S", "S", "S", "S", "Zn", "Zn", "Zn", "Zn", "Zn", "S", "S", "S", "S", "S", "Zn", "Zn", "Zn", "Zn", "Zn", "S", "S", "S", "S", "S", "Zn", "Zn", "Zn", "Zn", "Zn", "S", "S", "S", "S", "S", "Zn", "Zn", "Zn", "Zn", "Zn", "S", "S", "S", "S", "S", "Zn", "Zn", "Zn", "Zn", "Zn", "S", "S", "S", "S", "S", "Zn", "Zn", "Zn", "Zn", "Zn", "S", "S", "S", "S", "Zn", "S", "Zn", "Zn", "Zn", "Zn", "Zn", "Zn", "Zn", "S", "Zn", "S", "Zn", "S", "S", "S", "S", "S", "S", "La", "La", "La", "S", "La", "La", "S", "Si", "Zn", "La", "Si", "Si", "Si", "Si", "Si", "La", "Si", "Si", "La", "Si", "La", "La", "La", "Si", "Si", "Si", "La", "Si", "Si", "Si", "La", "La", "La", "La", "La", "La", "Si", "Si", "Si", "Si", "Si", "Si", "La", "La", "La"], "cartesian_positions_angstrom": [[-7.902, 1.508, -15.993], [-7.199, 4.394, -15.834], [-8.034, -7.166, -15.884], [-6.891, -4.338, -15.839], [-3.271, -2.639, -15.863], [-4.109, -5.704, -15.905], [-5.462, -8.544, -15.536], [-3.444, -8.234, -14.46], [-1.553, -1.64, -14.524], [-5.307, -3.083, -14.544], [-8.343, -1.94, -14.527], [-4.247, 0.17, -14.328], [-9.913, -4.907, -14.214], [-1.008, 0.529, -13.705], [-7.286, 0.6, -13.223], [-3.973, 2.902, -13.032], [-6.027, -1.598, -12.678], [-2.86, -3.538, -12.536], [-6.936, -5.106, -12.501], [-6.61, 3.374, -12.312], [-2.48, 1.389, -11.958], [-4.186, -6.032, -11.745], [-8.037, -2.561, -11.679], [-4.031, -1.053, -11.54], [-3.185, -8.738, -11.47], [-9.188, -5.512, -10.551], [-7.45, -0.174, -10.255], [-5.595, -9.371, -9.714], [-2.006, -3.859, -9.699], [-5.547, 1.73, -9.697], [-5.842, -3.97, -9.509], [-3.901, -5.225, -9.565], [-3.802, 0.188, -9.527], [-7.532, -5.379, -9.081], [-5.696, -8.177, -7.714], [-3.816, -6.722, -7.72], [-5.694, -2.666, -7.599], [-1.86, -2.581, -7.706], [-5.842, 2.75, -7.645], [-3.833, -1.268, -7.681], [-7.612, -1.316, -7.567], [-7.636, 4.134, -7.741], [-7.594, -6.845, -7.421], [-9.526, -2.394, -7.147], [-5.689, -4.026, -5.71], [-5.715, 1.368, -5.725], [-1.924, -3.998, -5.771], [-5.7, -9.429, -5.732], [-9.545, -4.097, -5.693], [-3.814, 0.014, -5.728], [-7.57, -5.364, -5.655], [-0.067, -0.111, -5.794], [-3.796, -5.372, -5.725], [-7.62, 0.081, -5.67], [-3.81, -1.347, -3.81], [-7.62, -6.735, -3.81], [-7.62, 4.041, -3.81], [-3.81, -6.735, -3.81], [-7.62, -1.347, -3.81], [-5.715, -8.082, -3.81], [-5.715, -2.694, -3.81], [-9.525, -2.694, -3.81], [-1.905, -2.694, -3.81], [-5.715, 2.694, -3.81], [-5.715, -9.429, -1.905], [-5.715, -4.041, -1.905], [-9.525, -4.041, -1.905], [-1.905, -4.041, -1.905], [-5.715, 1.347, -1.905], [-3.81, -5.388, -1.905], [-3.81, 0.0, -1.905], [-7.62, 0.0, -1.905], [-3.81, -10.776, -1.905], [-7.62, -5.388, -1.905], [-3.81, -6.735, 0.0], [-3.81, -1.347, 0.0], [-7.62, -1.347, 0.0], [-7.62, 4.041, 0.0], [-7.62, -6.735, 0.0], [-1.905, -2.694, 0.0], [-5.715, -8.082, 0.0], [-5.715, 2.694, 0.0], [-9.525, -2.694, 0.0], [-5.715, -2.694, 0.0], [-1.905, -4.041, 1.905], [-5.715, -9.429, 1.905], [-5.715, 1.347, 1.905], [-9.525, -4.041, 1.905], [-5.715, -4.041, 1.905], [-3.81, -10.776, 1.905], [-3.81, -5.388, 1.905], [-7.62, -5.388, 1.905], [-7.62, 0.0, 1.905], [-3.81, 0.0, 1.905], [-7.62, 4.041, 3.81], [-3.81, -6.735, 3.81], [-7.62, -6.735, 3.81], [-7.62, -1.347, 3.81], [-3.81, -1.347, 3.81], [-9.525, -2.694, 3.81], [-1.905, -2.694, 3.81], [-5.715, -2.694, 3.81], [-5.715, 2.694, 3.81], [-5.715, -8.082, 3.81], [-9.534, -4.04, 5.731], [-1.894, -3.989, 5.75], [-5.712, -4.015, 5.724], [-5.715, 1.359, 5.74], [-5.711, -9.443, 5.7], [-7.626, 0.03, 5.667], [0.004, -0.017, 5.706], [-3.815, 0.001, 5.719], [-7.619, -5.365, 5.684], [-3.794, -5.342, 5.669], [-7.655, -1.377, 7.542], [-3.781, -6.743, 7.515], [-7.63, -6.724, 7.552], [-7.583, 4.035, 7.66], [-5.72, -8.024, 7.562], [-3.816, -1.322, 7.655], [-5.672, 2.663, 7.71], [-1.93, -2.661, 7.707], [-5.712, -2.683, 7.664], [-9.522, -2.738, 7.686], [-7.778, 0.269, 9.061], [-11.302, -4.985, 9.108], [-3.876, -5.32, 9.283], [-5.644, -9.328, 9.46], [-3.734, 0.071, 9.513], [-5.816, 1.218, 9.577], [-7.634, -5.398, 9.479], [-5.765, -3.978, 9.552], [-1.985, -3.941, 9.655], [-9.434, -3.897, 9.717], [-8.017, -7.143, 10.981], [-4.038, -6.272, 11.368], [-3.364, -0.582, 11.736], [-4.32, -3.443, 12.173], [-5.826, -8.257, 12.252], [-5.717, 0.924, 12.597], [-6.614, -1.796, 12.697], [-9.407, -1.711, 12.748], [-8.728, -5.726, 13.173], [-3.493, -9.567, 13.218], [-1.613, -4.298, 13.986], [-3.759, -5.242, 14.609], [-1.05, -1.466, 13.25], [-6.375, 3.051, 14.808], [-6.04, -5.972, 14.617], [-3.989, 2.509, 14.677], [-7.618, -4.525, 15.604], [-3.197, -2.739, 15.114], [-6.428, -1.807, 15.697], [-9.367, -0.673, 15.759], [-5.605, 1.124, 15.946], [-10.481, -3.513, 15.982], [-5.861, -7.785, 16.143], [-4.833, -5.131, 17.414], [-8.605, -6.937, 17.398], [-8.449, 2.065, 17.039], [-7.758, -3.939, 17.842], [-0.145, -0.375, 17.826], [-3.816, -2.248, 17.647], [-2.76, 0.136, 16.012], [-6.07, -2.571, 18.95], [-9.938, -4.368, 19.084], [-2.263, -0.835, 19.02], [-9.076, -1.384, 18.896], [-5.275, -8.616, 19.001], [-5.226, 0.36, 18.951], [-7.177, -4.963, 20.644], [-7.182, 3.948, 20.639], [-3.288, -3.281, 20.555], [-4.155, -6.197, 20.622], [-4.231, 2.806, 20.59], [-7.933, 0.935, 20.587], [-1.91, -5.868, 21.901], [-5.899, -7.541, 21.748], [-5.753, 1.41, 21.972], [-6.497, -1.573, 22.016], [-10.629, -3.388, 22.266], [-2.801, 0.222, 22.153]]}}], "notes_on_the_results": {"notes": ["in cells 1 and 2 the two interfaces together are rich in the semiconductor's anions, as the search could choose among a face's endings and add atoms; a real contact with fewer to draw on could have another barrier", "in 1 of its 2 cells the two crystals have mixed, so the interface isn't abrupt: the barrier there is that of the mixed layer found, and not of the contact's own crystal and face, and the interface energy includes the heat of that reaction, as far as this thin cell and short search let it go", "the search could add or remove atoms at the chemical potentials given, as if from a reservoir, and the interface energy includes what that gained; had the two crystals been their only source, with pure elements left over, the same cells would give −0.14 J/m², or less if those elements reacted in turn", "the calculated gap is 0.2 to 0.4 eV narrower than the measured one"]}, "run_times": ["structure search with the learned potential PET-MAD, 2 runs (156 to 182 atoms): 600 to 704 s each on 16 vCPUs (AMD EPYC).", "r²SCAN relaxation in our DFT code, 2 runs (156 to 182 atoms): 258 to 506 s each on 16 vCPUs (AMD EPYC).", "r²SCAN single point in our DFT code (156 atoms): 3,008 s on 16 vCPUs (Intel Xeon).", "r²SCAN single point in our DFT code (182 atoms): 192 s on 16 vCPUs (AMD EPYC)."]}